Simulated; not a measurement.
{"formula": "NiB12H12", "space_group": "C2/c", "property": "refractive index and optical absorption", "method": {"name": "r²SCAN+rVV10 by independent particles, moved to HSE06's gap, without excitons, local fields, phonons or spin–orbit coupling", "program": "dft", "known_error": "We have no test on magnets, and in our tests on 54 other crystals with direct gaps over 1.2 eV, it missed the refractive index measured below the gap by 3% on average."}, "notes": ["In a magnet one shift for all transitions is crude, and those within an ion's own shell, which colour many such crystals, are missing. Local fields would lower the index and the absorption most for light polarised perpendicular to its chains.", "HSE06 can open a false gap in a magnetic chalcogenide, pnictide or intermetallic compound of V, Cr, Fe, Co or Ni that is really a metal, or make a real gap far too wide: in one of our tests three times the measured one.", "The onsets share the error of HSE06's gap. In our tests on 44 magnetic insulators of 3d metals, HSE06 missed the measured gap, mostly an edge of absorption, by 0.7 eV on average, and was usually too wide.", "Coordinates of k are in the reciprocal axes of the conventional cell.", "The remaining notes are on the crystal's structure and ground state.", "Without a U, the gap in r²SCAN+rVV10 of a compound with moments on an open d shell can be several times too narrow.", "r²SCAN+rVV10 can choose the wrong magnetic order, or give one to a crystal that really has none."], "caution": "The crystal's structure or ground state is in some doubt; see the notes after the results.", "structure": {"cell": {"a": 6.527, "b": 12.419, "c": 11.524, "beta": 98.49}, "sites": [["Ni", "4e", 0, 0.169, 0.25], ["B", "8f", 0.01, 0.3308, 0.6011], ["B", "8f", 0.0677, 0.4495, 0.8247], ["B", "8f", 0.0674, 0.2121, 0.8247], ["B", "8f", 0.1861, 0.2595, 0.7056], ["B", "8f", 0.1858, 0.4021, 0.7053], ["B", "8f", 0.2207, 0.3309, 0.8399], ["H", "8f", 0.0231, 0.3313, 0.4997], ["H", "8f", 0.1207, 0.4702, 0.3763], ["H", "8f", 0.1195, 0.1315, 0.8761], ["H", "8f", 0.1043, 0.1686, 0.103], ["H", "8f", 0.1611, 0.0525, 0.3232], ["H", "8f", 0.1609, 0.2859, 0.3228]], "relaxed_in": "r²SCAN+rVV10", "starting_structure": "a guess, made by putting other elements into another crystal's structure, and relaxing or resizing it with learned potentials"}, "values": {"refractive_index_at_long_wavelengths": 1.82, "electronic_permittivity": 3.3, "refractive_index_at_589_nm": 1.85, "refractive_index_at_589_nm_by_polarisation": {"perpendicular to the ab plane": 1.79, "along b": 1.79, "along a": 1.97}, "birefringence_at_long_wavelengths": 0.163, "birefringence_at_589_nm": 0.188, "abbe_number": 31, "onset_of_direct_absorption_at_1_per_μm_eV": 3.7, "onset_above_band_gap_eV": 0.16, "onset_of_direct_absorption_at_10_per_μm_eV": 4.31, "direct_absorption_at_589_nm_per_μm": 0, "efficiency_of_an_ideal_solar_cell_0.5_μm_thick_by_direct_absorption_percent": 0.4}, "ground_state": {"method": "r²SCAN+rVV10", "program": "dft", "energy_above_hull_meV_per_atom": 0, "magnetic_order": "ferromagnetic", "kind_of_order_is_decided_in_this_method": false}, "notes_on_the_results": {"notes": ["Every transition is moved up by 1.74 eV, which makes the least direct gap 3.63 eV, as in HSE06. The band gap in HSE06 is 3.55 eV, and without phonons nothing is absorbed between the two.", "The transition across r²SCAN+rVV10's least direct gap, at a point near k = (0.27, 0, 0), is forbidden or nearly so: its Kane energy 2|p|²/m is under 0.01 eV. The first transition at that point whose mean Kane energy is 1 eV or more lies 1.82 eV higher.", "The polarisations' onsets lie close together: their spread, from where one reaches 1 per μm to where all do, is 0.06 eV.", "Up to 11 eV, the mean ε₂, smoothed by 0.1 eV, has peaks of 1.1 at 4.5 eV, 2.9 at 5.4 eV, 6.1 at 9.4 eV and 5.9 at 10.7 eV.", "The remaining notes are on the crystal's structure and ground state.", "The magnetic order is undecided, since the lowest states are too close to rank with confidence."]}, "run_times": {"this_property": ["HSE06 single point with band energies (50 atoms, 24 k-points, bands at 5 k-points, spin-polarised): 36 s on 16 vCPUs (AMD EPYC).", "r²SCAN+rVV10 single point with independent-particle optics (50 atoms, 96 k-points, 24-point k-mesh for the optics, 194 bands, k·p interpolation between the k-points, spin-polarised): 40 s on 16 vCPUs (AMD EPYC).", "r²SCAN+rVV10 single point with independent-particle optics (50 atoms, 96 k-points, 1 k-point for the optics, 74 empty bands, spin-polarised): 93 s on 16 vCPUs (AMD EPYC).", "Together these used 45 vCPU-minutes."]}}